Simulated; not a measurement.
{"series": "Guests making the same hops into vacancies of amorphous MoN, in which only the guest changes", "guest": "V", "host": "amorphous MoN", "what": "One V atom on a site of Mo, hopping into a vacancy of that site's element beside it. A real glass needn't diffuse by vacancies, which can close up, above all when it's warm.", "method": "Plane-wave PAW DFT in our DFT code, in neutral cells at the host's own lattice, with a Gaussian smearing of 0.1 eV and no vibrational terms. r²SCAN relaxed the atoms to about 0.025 eV/Å, and ran climbing-image elastic bands to 0.06, at the one k-point (¼, ¼, ¼) and without the program's default test that a top has only one unstable direction. Its energies are single points with a search for lower electronic states, on a shifted 2×2×2 mesh, with a smooth cutoff centred on 510 eV, and are extrapolated to no smearing. PBEsol and RPBE have the same structures, scaled to the host's volume in that functional, with no relaxation or search of their own, so a very low barrier can come out negative. They start from r²SCAN's state, or for a foreign guest from V to Ni afresh, with a moment on it.", "search": "The learned potential PET-MAD-S 1.6 tried 24 random vacancies, each with up to three of its nearest like atoms. 24 stayed open at both ends of a hop with a barrier, and each took its easiest such hop. r²SCAN ran 12 of them for the host's own atom, and these are among those that it confirmed. So they aren't a fair sample of all its sites, and probably favour that atom over a guest. A guest starts from that atom's band. The potential also relaxed three bowed paths for it, and r²SCAN ran the lowest that went another way, if that was about as low. Other neighbours' hops, and the vacancy's way back round the guest, weren't tried.", "definitions": "The substitution energy is that of exchanging a host atom for the guest, with both elements as reservoirs. It and the binding count from any lower state to which the host relaxed once its atom was put back (host_settled_by_eV). A vacancy's formation energy is against its own element too. The binding is positive where the guest makes the vacancy cheaper to form. The barrier is the path's top over its start. The activation over the host's own atom is the guest's barrier, less that atom's on the same hop and less the binding. An element's reference is its crystal, relaxed in each functional: body-centred cubic V; body-centred cubic Mo. A rate is (kT/h) exp(−barrier/kT), with that prefactor assumed, for a guest that is already at the start. It ignores the hop back, and so is no rate of diffusion. Neighbours lie within 0.45 Å of the sum of the two covalent radii. Charges and volumes are Bader's, and are null where the program warned of unstable basins at or beside the guest, and for Be, whose charges proved erratic. Moments are Hirshfeld's, and in a host that is otherwise no magnet a small one on the cell alone may be an artefact. atoms_near lists those within 3.6 Å of the guest, by their x, y and z from it in Å. band is at the one k-point, and gives each image's distance of the guest from its start in Å, and its energy in eV. Of the other bands, an unfinished one was usually stopped as too high, so its top is no saddle, and one to no well ends under 0.05 eV below its top. band's_warnings are the program's own codes. estimated_change_at_a_relaxed_volume_eV comes from the pressures and the bulk modulus, and isn't included in any value.", "lab_check": "This sort of host hasn't been checked. In metallic glasses, changes between guests in the main method's mean activation over the host's own atom missed those in measured activation energies of diffusion by 105% of their size.", "known_errors": "Sites differ, and one guest's barriers in one host scatter by a median 60% of their mean. A missed path leaves a barrier too high. Twice as many bowed paths from another seed moved 48 barriers by a mean of 0.000 eV (0.0% of their mean size). Going from the one k-point to the mesh moved 1309 barriers of voids and vacancies by a mean of 0.05 eV (5% of their mean size), and a 3×3×3 mesh then moved 16 voids' barriers by a mean of 0.02 eV (1% of their mean size). VASP's r²SCAN, on the same structures, differed from 23 barriers by a mean of 0.005 eV (0.5% of their mean size). The test of a top's order left 13 voids' barriers unchanged, 12 of them in metallic glasses. Three more, in trial cells of nitrides, gave no comparison, as the repeat found a lower start. No larger cell was tried.", "the_host": {"cells": "3 periodic cells with no surface, chosen from four or five for a low energy and no strong Bragg peak, though so small a cell can be partly ordered or demixed. Learned potentials quenched them from the melt (NEP89, under 1 GPa, at about 400 K/ps; PET-MAD-S 1.6 at about 200 K/ps), with springs to keep hot anions from pairing. The learned PET-MAD-S 1.6 annealed each briefly and kept whichever of 430 or more local disturbances, swaps of unlike atoms among them, lowered it, and r²SCAN relaxed it to about zero stress. Such a glass can still settle further, and a deposited film can be more porous, less pure or crystalline.", "atoms_in_a_cell": {"Mo": 56, "N": 56}, "in_r²SCAN_without_spin": {"density_g_cm3": 7.95, "one_cell's_rough_bulk_modulus_GPa": 240, "states_at_the_Fermi_level_per_eV_and_atom": 0.39, "mean_Bader_charges_e": {"Mo": 1.4, "N": -1.4}}}, "over_the_hops": {"on_Mo_sites": {"substitution_energy_eV": {"count": 4, "mean": {"r²SCAN": -1.24, "PBEsol": -1.1, "RPBE": -1.1}, "r²SCAN's_range": [-1.28, -1.12], "r²SCAN's_standard_error": 0.04, "methods'_agreement_beyond_0.05_eV": {"on_each_member's_sign": {"agree": 4, "disagree": 0}, "on_each_pair's_order": {"agree": 3, "disagree": 0, "too_close_to_tell": 3}}}, "binding_to_the_vacancy_eV": {"count": 2, "mean": {"r²SCAN": -0.05, "PBEsol": -0.14, "RPBE": -0.08}, "r²SCAN's_range": [-0.06, -0.04], "r²SCAN's_standard_error": 0.01, "methods'_agreement_beyond_0.05_eV": {"on_each_member's_sign": {"agree": 0, "disagree": 0, "too_close_to_tell": 2}, "on_each_pair's_order": {"agree": 0, "disagree": 0, "too_close_to_tell": 1}}}, "barrier_eV": {"count": 4, "mean": {"r²SCAN": 0.96, "PBEsol": 1.1, "RPBE": 1.02}, "r²SCAN's_range": [0.8], "r²SCAN's_standard_error": 0.14, "methods'_agreement_beyond_0.05_eV": {"on_each_member's_sign": {"agree": 4, "disagree": 0}, "on_each_pair's_order": {"agree": 4, "disagree": 0, "too_close_to_tell": 2}}}, "activation_over_the_host's_own_atom_eV": {"count": 2, "mean": {"r²SCAN": -0.28, "PBEsol": 0.05, "RPBE": -0.12}, "r²SCAN's_range": [-0.28, -0.28], "r²SCAN's_standard_error": 0.0, "methods'_agreement_beyond_0.05_eV": {"on_each_member's_sign": {"agree": 0, "disagree": 1, "too_close_to_tell": 1}, "on_each_pair's_order": {"agree": 0, "disagree": 0, "too_close_to_tell": 1}}}}}, "hops": [{"hop": 1, "cell": 1, "between_sites_of": "Mo", "no_binding": "Beside the vacancy the guest led to an arrangement that is lower for the host's own atom too, and that gain would count as binding.", "barrier_eV": {"PBEsol": 1.49, "RPBE": 1.55}, "end_over_start_eV": {"r²SCAN": -0.45, "PBEsol": -0.27, "RPBE": -0.27}, "substitution_energy_eV": {"r²SCAN": -1.28, "PBEsol": -1.14, "RPBE": -1.16}, "barrier_of_the_host's_own_atom_eV": {"r²SCAN": 0.97, "PBEsol": 1.08, "RPBE": 1.12}, "vacancy's_formation_energy_with_no_guest_eV": {"PBEsol": 2.92, "RPBE": 2.32}, "log10_of_the_hop's_rate_per_s": {"100 °C": {"r²SCAN": -5.5, "PBEsol": -7.3, "RPBE": -8.1, "spread": 2.6}, "400 °C": {"r²SCAN": 3.0, "PBEsol": 2.0, "RPBE": 1.5, "spread": 1.5}}, "in_r²SCAN": {"with_no_vacancy": {"distance_from_the_site_Å": 0.1, "neighbours": {"Mo": {"count": 10, "shortest_Å": 2.74, "mean_Å": 2.96}, "N": {"count": 4, "shortest_Å": 1.91, "mean_Å": 1.99}}, "charge_e": 1.48, "volume_Å³": 8.6, "moment_μB": 0.0}, "at_the_start": {"neighbours": {"Mo": {"count": 10, "shortest_Å": 2.71, "mean_Å": 2.99}, "N": {"count": 4, "shortest_Å": 1.87, "mean_Å": 1.98}}, "charge_e": 1.46, "volume_Å³": 9.1, "moment_μB": 0.2, "cell's_moment_μB": 0.5}, "at_the_top": {"neighbours": {"Mo": {"count": 9, "shortest_Å": 2.59, "mean_Å": 3.06}, "N": {"count": 5, "shortest_Å": 1.99, "mean_Å": 2.22}}, "charge_e": 1.43, "volume_Å³": 9.5, "moment_μB": 1.2, "cell's_moment_μB": 1.3, "moment's_size_in_each_method_μB": {"r²SCAN": 1.2, "PBEsol": 0.0, "RPBE": 0.6}, "atoms_near": "N 0.73 -1.51 1.07; N 1.05 1.32 -1.16; N -1.69 1.02 -0.75; N -1.02 -1.90 -0.88; Mo 0.81 -0.08 2.46; N 0.61 1.82 1.81; Mo -2.55 -0.80 -0.27; N 1.79 -1.35 -1.55; Mo -0.68 1.21 -2.41; Mo 2.66 -1.27 0.45; Mo 2.13 2.02 0.55; Mo -1.93 -0.29 2.59; N -2.10 -2.01 1.55; Mo -0.55 -3.19 0.81; Mo 2.95 0.56 -1.72; Mo -1.49 -1.45 -2.80; N -3.22 0.78 1.22"}, "moving_most_across_the_top": "the guest", "at_the_end": {"neighbours": {"Mo": {"count": 10, "shortest_Å": 2.64, "mean_Å": 3.01}, "N": {"count": 4, "shortest_Å": 1.96, "mean_Å": 2.03}}, "charge_e": 1.37, "volume_Å³": 9.5, "moment_μB": 0.0}, "jump_Å": 3.03, "neighbours_left_behind": 10, "other_atoms_that_moved_over_1_Å": ["Mo 1.2"], "band": [[0.0, 0.0], [0.1, 0.46], [0.1, 0.51], [0.1, 0.56], [0.1, 0.72], [0.8, 1.42], [1.5, 0.77], [1.8, 0.77], [2.5, 0.14], [2.8, -0.35], [3.0, -0.48]], "moved_with_spin": true, "rise_in_the_cell's_pressure_from_start_to_top_GPa": -1.16, "estimated_change_at_a_relaxed_volume_eV": {"barrier": -0.06}}}, {"hop": 2, "cell": 1, "between_sites_of": "Mo", "barrier_eV": {"r²SCAN": 0.85, "PBEsol": 0.94, "RPBE": 0.83}, "end_over_start_eV": {"r²SCAN": -0.38, "PBEsol": -0.5, "RPBE": -0.4}, "substitution_energy_eV": {"r²SCAN": -1.27, "PBEsol": -1.12, "RPBE": -1.1}, "binding_to_the_vacancy_eV": {"r²SCAN": -0.04, "PBEsol": -0.22, "RPBE": -0.12}, "activation_over_the_host's_own_atom_eV": {"r²SCAN": -0.28, "PBEsol": 0.06, "RPBE": -0.21}, "barrier_of_the_host's_own_atom_eV": {"r²SCAN": 1.17, "PBEsol": 1.1, "RPBE": 1.17}, "vacancy's_formation_energy_with_no_guest_eV": {"r²SCAN": 1.93, "PBEsol": 2.22, "RPBE": 1.52}, "log10_of_the_hop's_rate_per_s": {"100 °C": {"r²SCAN": 1.4, "PBEsol": 0.3, "RPBE": 1.7, "spread": 1.4}, "400 °C": {"r²SCAN": 6.8, "PBEsol": 6.1, "RPBE": 7.0, "spread": 0.9}}, "in_r²SCAN": {"with_no_vacancy": {"distance_from_the_site_Å": 0.1, "neighbours": {"Mo": {"count": 6, "shortest_Å": 2.6, "mean_Å": 2.82}, "N": {"count": 6, "shortest_Å": 1.94, "mean_Å": 2.07}}, "charge_e": 1.67, "volume_Å³": 7.6, "moment_μB": 0.3, "cell's_moment_μB": 0.4, "moment's_size_in_each_method_μB": {"r²SCAN": 0.4, "PBEsol": 0.0, "RPBE": 0.0}}, "at_the_start": {"neighbours": {"Mo": {"count": 7, "shortest_Å": 2.83, "mean_Å": 3.07}, "N": {"count": 6, "shortest_Å": 1.78, "mean_Å": 2.12}}, "charge_e": 1.8, "volume_Å³": 8.1, "moment_μB": 0.7, "cell's_moment_μB": 0.8, "moment's_size_in_each_method_μB": {"r²SCAN": 0.7, "PBEsol": 0.0, "RPBE": 0.2}}, "at_the_top": {"neighbours": {"Mo": {"count": 6, "shortest_Å": 2.92, "mean_Å": 3.03}, "N": {"count": 6, "shortest_Å": 1.83, "mean_Å": 2.27}}, "charge_e": 1.72, "volume_Å³": 9.3, "moment_μB": 1.3, "cell's_moment_μB": 1.4, "moment's_size_in_each_method_μB": {"r²SCAN": 1.3, "PBEsol": 0.7, "RPBE": 1.0}}, "moving_most_across_the_top": "the guest", "at_the_end": {"neighbours": {"Mo": {"count": 7, "shortest_Å": 2.87, "mean_Å": 3.09}, "N": {"count": 5, "shortest_Å": 1.97, "mean_Å": 2.03}}, "charge_e": 1.74, "volume_Å³": 8.5, "moment_μB": 0.9, "cell's_moment_μB": 0.8, "moment's_size_in_each_method_μB": {"r²SCAN": 0.9, "PBEsol": 0.0, "RPBE": 0.2}}, "jump_Å": 2.37, "neighbours_left_behind": 8, "other_atoms_that_moved_over_1_Å": [], "band": [[0.0, 0.0], [0.2, 0.29], [0.6, 0.88], [1.2, 0.03], [1.6, -0.26], [1.7, -0.09], [1.9, 0.02], [2.2, 0.02], [2.4, -0.09], [2.4, -0.22], [2.4, -0.35]], "moved_with_spin": true, "rise_in_the_cell's_pressure_from_start_to_top_GPa": 0.07, "estimated_change_at_a_relaxed_volume_eV": {"barrier": 0.0}}}, {"hop": 3, "cell": 2, "between_sites_of": "Mo", "no_binding": "Beside the vacancy the guest led to an arrangement that is lower for the host's own atom too, and that gain would count as binding.", "doubts": ["Some of these results are doubtful; see the notes after them."], "barrier_eV": {"r²SCAN": 0.8, "PBEsol": 0.79, "RPBE": 0.68}, "substitution_energy_eV": {"r²SCAN": -1.12, "PBEsol": -0.95, "RPBE": -0.96}, "barrier_of_the_host's_own_atom_eV": {"r²SCAN": 1.79, "PBEsol": 1.87, "RPBE": 1.65}, "vacancy's_formation_energy_with_no_guest_eV": {"r²SCAN": 1.06, "PBEsol": 1.34, "RPBE": 0.83}, "log10_of_the_hop's_rate_per_s": {"100 °C": {"r²SCAN": 2.1, "PBEsol": 2.3, "RPBE": 3.7, "spread": 1.6}, "400 °C": {"r²SCAN": 7.2, "PBEsol": 7.3, "RPBE": 8.0, "spread": 0.8}}, "in_r²SCAN": {"with_no_vacancy": {"distance_from_the_site_Å": 0.1, "neighbours": {"Mo": {"count": 9, "shortest_Å": 2.7, "mean_Å": 3.0}, "N": {"count": 4, "shortest_Å": 1.96, "mean_Å": 2.03}}, "charge_e": 1.39, "volume_Å³": 9.6, "moment_μB": 0.5, "cell's_moment_μB": 0.2, "moment's_size_in_each_method_μB": {"r²SCAN": 0.5, "PBEsol": 0.0, "RPBE": 0.0}}, "at_the_start": {"neighbours": {"Mo": {"count": 9, "shortest_Å": 2.87, "mean_Å": 3.08}, "N": {"count": 5, "shortest_Å": 2.02, "mean_Å": 2.13}}, "charge_e": 1.46, "volume_Å³": 10.0, "moment_μB": 1.3, "cell's_moment_μB": 2.3, "moment's_size_in_each_method_μB": {"r²SCAN": 1.3, "PBEsol": 0.5, "RPBE": 0.9}}, "at_the_top": {"neighbours": {"Mo": {"count": 7, "shortest_Å": 2.9, "mean_Å": 3.06}, "N": {"count": 5, "shortest_Å": 2.07, "mean_Å": 2.2}}, "charge_e": 1.48, "volume_Å³": 10.5, "moment_μB": 1.7, "cell's_moment_μB": 1.2, "moment's_size_in_each_method_μB": {"r²SCAN": 1.7, "PBEsol": 1.0, "RPBE": 1.4}, "atoms_near": "N 1.00 0.94 1.55; N -0.75 1.85 -0.57; N 1.61 -1.30 0.26; N -1.21 -1.79 -0.21; N 0.37 -0.99 -2.35; Mo 0.86 2.76 0.15; Mo 2.83 0.24 0.64; Mo 0.18 -2.75 0.99; Mo -2.88 -0.79 0.47; Mo 2.10 -1.44 -1.65; Mo -2.10 2.22 0.88; N 0.58 -1.69 2.74; N -2.08 -1.33 2.24; Mo -0.47 -2.80 -1.91; N -1.40 1.06 -3.02; Mo 0.12 2.16 2.78; N -3.36 1.07 -0.18; N 2.75 2.27 0.00"}, "moving_most_across_the_top": "the guest", "jump_Å": 2.52, "neighbours_left_behind": 8, "other_atoms_that_moved_over_1_Å": ["N 1.0"], "band": [[0.0, 0.0], [0.3, 0.23], [0.6, 0.38], [0.8, 0.39], [0.8, 0.61], [1.2, 0.82], [1.7, 0.72], [2.3, 0.41], [2.5, 0.17], [2.5, -0.53], [2.5, -0.37]], "band's_warnings": ["neb_electronic_states", "neb_end_point"], "moved_with_spin": true, "rise_in_the_cell's_pressure_from_start_to_top_GPa": 0.18, "estimated_change_at_a_relaxed_volume_eV": {"barrier": 0.01}}, "notes_on_the_results": {"doubts": ["At the start, a host atom lies over 1 Å from its place in the hop of the host's own atom."]}}, {"hop": 4, "cell": 3, "between_sites_of": "Mo", "barrier_eV": {"r²SCAN": 0.82, "PBEsol": 1.18, "RPBE": 1.02}, "end_over_start_eV": {"r²SCAN": -0.24, "PBEsol": -0.3, "RPBE": 0.01}, "substitution_energy_eV": {"r²SCAN": -1.28, "PBEsol": -1.19, "RPBE": -1.16}, "binding_to_the_vacancy_eV": {"r²SCAN": -0.06, "PBEsol": -0.05, "RPBE": -0.03}, "activation_over_the_host's_own_atom_eV": {"r²SCAN": -0.28, "PBEsol": 0.04, "RPBE": -0.03}, "barrier_of_the_host's_own_atom_eV": {"r²SCAN": 1.16, "PBEsol": 1.19, "RPBE": 1.07}, "vacancy's_formation_energy_with_no_guest_eV": {"PBEsol": 1.6, "RPBE": 0.71}, "log10_of_the_hop's_rate_per_s": {"100 °C": {"r²SCAN": 1.9, "PBEsol": -3.0, "RPBE": -0.9, "spread": 4.9}, "400 °C": {"r²SCAN": 7.0, "PBEsol": 4.3, "RPBE": 5.5, "spread": 2.7}}, "in_r²SCAN": {"with_no_vacancy": {"distance_from_the_site_Å": 0.0, "neighbours": {"Mo": {"count": 8, "shortest_Å": 2.62, "mean_Å": 2.89}, "N": {"count": 5, "shortest_Å": 1.91, "mean_Å": 2.09}}, "charge_e": 1.46, "volume_Å³": 8.8, "moment_μB": 0.0}, "at_the_start": {"neighbours": {"Mo": {"count": 7, "shortest_Å": 2.64, "mean_Å": 2.88}, "N": {"count": 5, "shortest_Å": 1.87, "mean_Å": 2.11}}, "charge_e": 1.56, "volume_Å³": 8.7, "moment_μB": 0.0, "atoms_near": "N -1.49 -0.24 1.10; N 1.15 -1.02 1.11; N -0.42 -1.34 -1.40; N 1.69 1.40 0.15; N -1.73 1.72 -0.83; Mo 0.44 2.22 -1.35; Mo 0.13 0.00 2.71; Mo -1.38 0.31 -2.33; Mo -2.19 -1.68 -0.49; Mo -2.26 1.60 1.13; N 0.50 0.59 -3.02; Mo 2.62 0.17 1.70; Mo 0.75 2.64 1.53; N -1.56 -2.71 1.09"}, "at_the_top": {"neighbours": {"Mo": {"count": 7, "shortest_Å": 2.8, "mean_Å": 3.1}, "N": {"count": 5, "shortest_Å": 1.87, "mean_Å": 2.15}}, "charge_e": 1.66, "volume_Å³": 9.6, "moment_μB": 1.4, "cell's_moment_μB": 1.8, "moment's_size_in_each_method_μB": {"r²SCAN": 1.3, "PBEsol": 0.8, "RPBE": 1.1}}, "moving_most_across_the_top": "the guest", "at_the_end": {"neighbours": {"Mo": {"count": 6, "shortest_Å": 2.75, "mean_Å": 3.11}, "N": {"count": 5, "shortest_Å": 1.93, "mean_Å": 2.03}}, "charge_e": 1.77, "volume_Å³": 8.8, "moment_μB": 1.2, "cell's_moment_μB": 1.2, "moment's_size_in_each_method_μB": {"r²SCAN": 1.2, "PBEsol": 0.6, "RPBE": 0.9}}, "jump_Å": 2.69, "neighbours_left_behind": 9, "other_atoms_that_moved_over_1_Å": ["Mo 1.1"], "band": [[0.0, 0.0], [0.2, 0.21], [0.6, 0.75], [1.4, 0.29], [1.8, 0.19], [2.1, 0.11], [2.4, -0.05], [2.4, 0.06], [2.4, -0.06], [2.5, -0.2], [2.7, -0.29]], "band's_warnings": ["neb_electronic_states"], "moved_with_spin": true, "rise_in_the_cell's_pressure_from_start_to_top_GPa": 0.39, "estimated_change_at_a_relaxed_volume_eV": {"barrier": 0.01}}}], "run_times": ["r²SCAN relaxations and elastic bands in our DFT code, for a hop into a vacancy, 8 runs (111 atoms): 52 to 298 s each on one H100.", "searches for lower electronic states, and single points in r²SCAN, PBEsol and RPBE, in our DFT code, 6 runs (111 to 112 atoms): 28 to 104 s each on one H200.", "a search for paths on the learned potential PET-MAD-S 1.6, 4 runs (111 atoms): 661 to 1,077 s each on 4 vCPUs (AMD EPYC).", "searches for lower electronic states, and single points in r²SCAN, PBEsol and RPBE, in our DFT code, 9 runs (111 to 112 atoms): 31 to 100 s each on one H100.", "r²SCAN relaxations in our DFT code, of a guest on the host's site, 4 runs (112 atoms): 200 to 773 s each on 8 vCPUs (AMD EPYC 9755).", "r²SCAN relaxation of an element's crystal in our DFT code, 2 runs (1 atoms): 9 to 10 s each on 8 vCPUs (AMD EPYC).", "PBEsol relaxation of an element's crystal in our DFT code, 2 runs (1 atoms): 7 to 8 s each on 8 vCPUs (AMD EPYC).", "RPBE relaxation of an element's crystal in our DFT code, 2 runs (1 atoms): 6 to 8 s each on 8 vCPUs (AMD EPYC)."]}